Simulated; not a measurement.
{"formula": "Bi3InTa4O16", "space_group": "P1", "property": "effective masses", "method": {"name": "r²SCAN without spin–orbit coupling or phonons, as the bare bands' conductivity masses, averaged over each edge's carriers at 300 K", "program": "The DFT code and BoltzTraP2 26.3.1", "known_error": "Without spin–orbit coupling, masses in compounds of Tl, Pb, Bi, Po or At can be far off, and in our tests on two lead chalcogenides were about four times the measured ones or more."}, "notes": ["A carrier's mass is the harmonic mean over directions.", "The distance to the next band is the least at one k-point, among the states within 0.1 eV of the edge.", "Spin–orbit coupling on its heavy atoms can change the masses markedly.", "Coordinates of k are in the reciprocal axes of the conventional cell.", "The remaining notes are on the crystal's structure and ground state.", "With spin–orbit coupling a gap in r²SCAN is usually too narrow, so it needn't be nearer the real one than the gap without."], "values": {"electron_mass_mₑ": 2.1, "electron_masses_by_direction_mₑ": {"at 6° from a": 1.5, "at 3° from the normal to the ac plane": 2.1, "at 7° from c": 3.1}, "electron_density_of_states_mass_mₑ": 2.8, "effective_density_of_conduction_states_at_300_K_per_cm3": 1.2e+20, "conduction_bottom_at": "zone-boundary point k = (0, 0.5, −0.5)", "distance_to_the_next_conduction_band_eV": 0.13, "hole_mass_mₑ": 2.8, "hole_masses_by_direction_mₑ": {"at 12° from [1−10]": 1.4, "at 25° from a": 3.6, "at 6° from the normal to the ab plane": 16}, "hole_density_of_states_mass_mₑ": 4.4, "effective_density_of_valence_states_at_300_K_per_cm3": 2.3e+20, "valence_top_at": "zone-boundary point k = (0, 0, 0.5)", "distance_to_the_next_valence_band_eV": 0.21}, "structure": {"cell": {"a": 5.472, "b": 7.705, "c": 7.649, "alpha": 101.53, "beta": 92.48, "gamma": 90.76}, "sites": [["Bi", "1a", 0, 0, 0], ["Bi", "1a", 0.0399, 0.4874, 0.9434], ["Bi", "1a", 0.5339, 0.7375, 0.7045], ["In", "1a", 0.5663, 0.2466, 0.6493], ["Ta", "1a", 0.0381, 0.938, 0.5003], ["Ta", "1a", 0.0585, 0.4324, 0.4807], ["Ta", "1a", 0.503, 0.8035, 0.1697], ["Ta", "1a", 0.5316, 0.303, 0.1474], ["O", "1a", 0.1329, 0.675, 0.5012], ["O", "1a", 0.192, 0.8975, 0.2681], ["O", "1a", 0.2404, 0.2465, 0.995], ["O", "1a", 0.2803, 0.8009, 0.9305], ["O", "1a", 0.2771, 0.4327, 0.7117], ["O", "1a", 0.347, 0.0137, 0.6253], ["O", "1a", 0.3628, 0.3231, 0.3829], ["O", "1a", 0.4224, 0.558, 0.1527], ["O", "1a", 0.5867, 0.0624, 0.1553], ["O", "1a", 0.7207, 0.8275, 0.3706], ["O", "1a", 0.7168, 0.2862, 0.9218], ["O", "1a", 0.7372, 0.7479, 0.9792], ["O", "1a", 0.8029, 0.4847, 0.6606], ["O", "1a", 0.8545, 0.4011, 0.2671], ["O", "1a", 0.8653, 0.928, 0.7198], ["O", "1a", 0.9151, 0.1717, 0.5035]], "relaxed_in": "r²SCAN", "starting_structure": "a calculated one from the Materials Project"}, "ground_state": {"method": "r²SCAN", "program": "dft", "energy_above_hull_meV_per_atom": 29, "magnetic_order": "none"}, "notes_on_the_results": {"notes": ["The remaining notes are on the crystal's structure and ground state.", "Without spin–orbit coupling, a wide gap in r²SCAN of an oxide of Bi is typically within about 10% of the measured edge of absorption."]}, "run_times": {"this_property": ["r²SCAN single point with band energies, 5 runs (24 atoms, 36 k-points): from 46 s (bands at 98 k-points) to 65 s (bands at 320 k-points) on 16 vCPUs (AMD EPYC), summing to 4.8 min.", "BoltzTraP2, band interpolation and Boltzmann transport (24 atoms, 5 bands, 620 irreducible k-points): 6 s on 4 vCPUs (Intel Xeon).", "Together these used 77 vCPU-minutes."]}}